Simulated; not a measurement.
{"formula": "HfZrTiRh", "space_group": "Imm2", "property": "relaxed structure and formation energy", "method": {"name": "r²SCAN", "program": "dft", "known_error": "On alloys and other crystals with few anions or none in our tests, it missed measured formation enthalpies by 0.05 eV per atom and volumes by 1.5% on average. Its competing phases and elements may have used any of our builds. Put on one zero, their energies agreed within 0.13 meV per atom in nine of ten, but about one magnetic run in fifty ended in another state."}, "notes": ["A learned potential took the relaxation's first steps, and DFT finished it. No distortion of lower symmetry was looked for, except any that an order of spins or orbitals brings, so the crystal may be unstable against one.", "The values with spin–orbit coupling rest on a further run, with no atom moved and the spins started along c. All the others leave it out.", "The hull is built from a list of measured and predicted phases of these elements, in the same method. Most of those were relaxed by a learned potential and then loosely by DFT, which in a few left the potential's cell as it was.", "In our tests the cohesive energies of 22 transition metals missed by 0.4 eV per atom on average, and a compound carries its elements' errors in proportion.", "The states at the Fermi level are averaged over about 0.1 eV.", "Our list of phases has no other structure of this formula, so none was compared.", "r²SCAN can give a metal moments that are too large, or that the real one lacks, and can choose the wrong order."], "caution": "Some of these results are doubtful; see the notes after them.", "structure": {"cell": {"a": 3.309, "b": 4.559, "c": 9.751}, "sites": [["Hf", "2a", 0, 0, 0], ["Zr", "2b", 0, 0.5, 0.2338], ["Ti", "2b", 0, 0.5, 0.7669], ["Rh", "2a", 0, 0, 0.4937]], "relaxed_in": "r²SCAN", "before_relaxation": {"source": "a calculated one from the Alexandria database", "space_group": "Imm2", "cell": {"a": 3.298, "b": 4.607, "c": 9.734}, "sites": [["Hf", "2a", 0, 0, 0], ["Zr", "2b", 0, 0.5, 0.2352], ["Ti", "2b", 0, 0.5, 0.7669], ["Rh", "2a", 0, 0, 0.4932]]}}, "values": {"formation_energy_eV_per_atom": -0.441, "energy_above_hull_meV_per_atom": 65, "cohesive_energy_eV_per_atom": 5.99, "band_gap_eV": 0.0, "states_at_fermi_level_per_eV_per_atom": 0.77, "unenhanced_sommerfeld_coefficient_mJ_per_K2_per_mol_of_atoms": 1.81, "density_g_per_cm3": 9.49, "volume_Å3_per_atom": 18.39, "magnetic_order": "antiferromagnetic", "kind_of_order_is_decided_in_this_method": true, "net_moment_μB_per_formula_unit": 0.0, "formation_energy_with_spin_orbit_eV_per_atom": -0.445, "band_gap_with_spin_orbit_eV": 0.0, "states_at_fermi_level_with_spin_orbit_per_eV_per_atom": 0.77, "dimensions_of_bonding": 3, "is_polar": true, "nearest_neighbours_Å": {"Ti–Rh": 2.76, "Hf–Rh": 2.82, "Zr–Ti": 2.84}, "neighbours": {"Hf": "4 Rh at 2.82 Å, 4 Zr (2 at 3.08 and 2 at 3.22 Å), 4 Ti (2 at 3.08 and 2 at 3.22 Å) and 2 Hf at 3.31 Å", "Zr": "4 Ti at 2.84 Å, 4 Rh (2 at 2.87 and 2 at 3.41 Å), 4 Hf (2 at 3.08 and 2 at 3.22 Å) and 2 Zr at 3.31 Å", "Ti": "2 Rh at 2.76 Å, 4 Zr at 2.84 Å, 4 Hf (2 at 3.08 and 2 at 3.22 Å) and 2 Ti at 3.31 Å", "Rh": "2 Ti at 2.76 Å, 4 Hf at 2.82 Å, 4 Zr (2 at 2.87 and 2 at 3.41 Å) and 2 Rh at 3.31 Å"}, "lowest_mixture_of_other_formulas": [{"formula": "Zr2Ti3Rh", "space_group": "R-3m", "share_of_atoms": 0.333, "formation_energy_eV_per_atom": -0.369, "structure_is_by_analogy": true}, {"formula": "Hf2Rh", "space_group": "I4/mmm", "share_of_atoms": 0.333, "formation_energy_eV_per_atom": -0.641, "structure_is_by_analogy": true}, {"formula": "ZrTiRh", "space_group": "Imma", "share_of_atoms": 0.25, "formation_energy_eV_per_atom": -0.668, "structure_is_from": "Alexandria"}, {"formula": "HfZr2", "space_group": "P6/mmm", "share_of_atoms": 0.083, "formation_energy_eV_per_atom": -0.03, "structure_is_from": "OQMD"}], "energy_above_that_mixture_meV_per_atom": 65}, "notes_on_the_results": {"notes": ["The formation energy is relative to hcp Hf, ω-Zr (lower in r²SCAN than its usual form), ω-Ti (lower in r²SCAN than its usual form) and fcc Rh.", "In its magnetic order, a distortion strains the crystal by up to 0.4%, which is averaged out in the structure that is given."]}, "run_times": {"relaxation_and_ground_state": ["The learned potential PET-MAD, first guess at the structure, which DFT may not use (4 atoms): 10 s on 4 vCPUs (Intel Xeon).", "r²SCAN single point, 11 runs: from 11 s (4 atoms, 480 k-points, light settings) to 47 s (8 atoms, 240 k-points, spin-polarised, light settings) on 4 vCPUs (AMD EPYC), summing to 4.8 min.", "r²SCAN single point, 9 runs (spin-polarised): from 16 s (8 atoms, 256 k-points, light settings) to 77 s (8 atoms, 1,728 k-points) on 16 vCPUs, summing to 5.3 min.", "r²SCAN relaxation, 6 runs (spin-polarised): from 24 s (4 atoms, 480 k-points, 8 steps) to 81 s (8 atoms, 1,728 k-points, 5 steps) on 16 vCPUs (AMD EPYC), summing to 4.5 min.", "r²SCAN single point with band energies (8 atoms, 1,728 k-points, bands at 432 k-points, spin-polarised): 95 s on 16 vCPUs (AMD EPYC).", "r²SCAN single point with density of states (8 atoms, 147 k-points, 1,176-point k-mesh for the density of states, spin-polarised): 41 s on 16 vCPUs (AMD EPYC).", "r²SCAN+SOC single point with density of states (8 atoms, 147 k-points, 1,176-point k-mesh for the density of states): 71 s on 16 vCPUs (AMD EPYC).", "Together these used 3.9 vCPU-hours."]}}